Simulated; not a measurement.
{"material": "amorphous SiO₂/largely crystalline HfO₂ with an oxide layer of 75% Sc and 25% Be", "family": "dipole layers between amorphous silica and largely crystalline hafnia", "design": {"dopant": "Be", "codopant": "Sc", "share": 75}, "added_cations_1e14_per_cm2": {"Be": 1.81, "Sc": 5.44}, "method": "Learned potentials made this structure. NEP89 quenched the two films, and PET-MAD relaxed them, and then, with every mass set to 25 u, melted the middle of the stack at 5000 K, held it at 3200 K for 4.5 ps, cooled it to 1400 K in 9 ps and then to 100 K, and relaxed it. r²SCAN at 500 eV (PAW, Γ point, dipole correction) then relaxed it for up to 12 steps, towards 0.12 eV/Å. Atoms tagged 0 stayed where the potentials put them, and those tagged 2 moved as one body. The undoped stacks' and crystalline oxides' values were calculated beforehand in the DFT code, with the same PAW files. A threshold shift is the vacuum step of a blank, which is the same stack with a layer of HfO₂, less this stack's.", "check_against_measurements": "This method missed its check: for six elements, differences between mean shifts were 0.32 V off, where 0.25 was allowed and predicting no change gives 0.44. That supports a large change's direction, and not its size. The other quantities are unchecked. No measured shift was compared for Be. Measured with Sc alone, in other stacks: −0.05 V for a whole film of its oxide, with fixed charge taken out (Adachi et al., ECS Transactions 11(4), 157, 2007).", "limits": "There is no silicon channel, gate metal or fixed charge, and the layer was put at the interface by hand. The potentials have no explicit long-range electrostatics. PET-MAD's energies favour large dipoles more than r²SCAN's do, so it probably exaggerates differences between layers. The slab's free faces can set its gap. The melt's height is fixed by an assumed volume for each oxide, which the added thickness mostly repeats.", "note": "This is one small glass. Its step scatters from glass to glass by 0.6 to 1.2 V, depending on the layer, so only the mean of many is a prediction. A state's shares are as the DFT code divides it among the atoms, and another division would give other shares.", "zero_of_the_shifts": "The blank only adds HfO₂ to HfO₂, which should shift nothing, yet its vacuum step lies 0.26 ± 0.05 V from that of the stack with no layer, for an unknown cause. So the zero of these shifts is unsure by about that much, and those from the blank were mostly more negative than the measured ones. This layer's mean shift is negative from the blank and positive from the stack with no layer, so the calculation doesn't show which way it moves a threshold.", "threshold_shift_of_all_cells_V": {"mean": -0.103, "standard_error": 0.061, "cells": 128, "mean_from_the_stack_with_no_layer": 0.162}, "r2SCAN": {"vacuum_step_hafnia_less_silica_eV": -1.145, "slab_gap_eV": 3.666, "highest_filled_state_shares": {"O": 0.92, "Si": 0.0, "Hf": 0.01, "Be": 0.0, "Sc": 0.07}, "lowest_empty_state_shares": {"O": 0.39, "Si": 0.0, "Hf": 0.61, "Be": 0.0, "Sc": 0.0}, "threshold_shift_V": -0.145, "largest_force_left_eV_per_angstrom": 0.076, "dopants": {"Be": {"effective_coordination_number": 3.43, "oxygen_bond_angstrom": 1.616, "share_of_its_oxygens_on_Si": 0.14, "share_of_its_oxygens_on_Hf": 0.86}, "Sc": {"effective_coordination_number": 5.12, "oxygen_bond_angstrom": 2.087, "share_of_its_oxygens_on_Si": 0.21, "share_of_its_oxygens_on_Hf": 0.68}}, "Si_O_Si_bridges": 46, "oxygens_on_one_Si": 4, "O_O_bonds": 0}, "structure_from_the_learned_potentials": {"cell_angstrom": [10.5, 10.5, 28.0], "elements": "O O O Si O Si Si Si Si O O O Si O O Si O O Si O Si O O Si O Si O Si O Si O O O O O Si O O Si O Si O O O O O O Si O O O O O O O Si O Si Si Si Si O Si O O O O O Si O O O O Hf O Hf Hf O O O O O O O O O Hf Hf O O O Hf O Hf O O O O Hf O Hf O O O Hf O Hf Hf O O O O Hf Hf Hf O Hf Hf O Hf O O O Hf Hf Hf O O O Hf O Hf O O O O O O O O Hf O O O O O O O Be Sc O O O Be O Sc O O Sc Sc Sc Sc O", "tags": "1010011110010111110000110000100011111101010100100001000111101011010101002212212212222111212111222221221121112122122111121111221212211121211112221111111111111111111", "positions_angstrom": [[2.929, 5.432, 10.026], [8.64, 5.703, 7.332], [0.576, 10.173, 11.409], [5.654, 4.928, 6.522], [6.681, 10.021, 8.631], [5.984, 0.95, 8.884], [0.474, 3.849, 11.852], [3.141, 6.499, 11.264], [1.691, 4.856, 9.108], [6.353, 4.644, 7.968], [8.553, 8.902, 7.213], [1.265, 1.543, 9.586], [1.719, 0.686, 8.313], [7.216, 0.822, 12.094], [7.533, 6.203, 11.622], [10.271, 9.069, 10.558], [4.591, 0.694, 9.71], [9.387, 8.13, 11.534], [2.967, 1.622, 5.744], [2.766, 3.223, 5.433], [8.082, 9.222, 8.711], [2.188, 3.916, 7.802], [7.663, 7.906, 9.606], [1.15, 1.142, 11.145], [8.873, 7.211, 5.185], [7.969, 4.474, 8.179], [9.904, 9.843, 5.172], [2.728, 4.519, 6.386], [1.395, 4.102, 13.148], [0.227, 0.651, 5.714], [0.451, 7.987, 6.554], [4.494, 1.259, 5.25], [7.329, 3.55, 11.892], [9.269, 9.916, 9.567], [8.388, 4.545, 9.716], [2.337, 8.346, 9.153], [2.173, 7.561, 15.013], [6.875, 8.708, 12.097], [8.563, 2.838, 5.791], [2.46, 9.907, 8.901], [8.208, 5.837, 5.761], [6.869, 1.962, 9.802], [2.876, 1.287, 7.338], [2.701, 1.221, 11.738], [8.455, 3.114, 7.404], [5.592, 3.574, 5.656], [4.729, 10.227, 12.231], [9.53, 8.482, 6.0], [0.432, 0.506, 7.329], [6.58, 5.996, 5.714], [1.726, 0.815, 5.051], [0.777, 8.2, 9.649], [4.114, 5.325, 6.648], [0.811, 6.047, 8.34], [7.326, 1.817, 5.375], [7.828, 7.736, 11.225], [0.233, 2.22, 11.893], [4.23, 0.952, 11.251], [6.357, 10.093, 12.737], [1.43, 6.865, 7.088], [6.678, 2.19, 11.405], [1.761, 5.754, 5.937], [8.206, 4.773, 11.311], [0.846, 4.124, 10.275], [8.563, 4.352, 5.105], [4.39, 6.613, 12.255], [5.712, 1.647, 7.489], [3.258, 7.922, 10.388], [5.797, 2.002, 5.918], [6.214, 10.296, 14.29], [2.737, 7.598, 7.719], [9.898, 2.016, 5.41], [8.245, 3.026, 21.135], [9.719, 10.025, 22.52], [1.922, 6.711, 12.382], [9.721, 3.025, 22.52], [1.882, 8.275, 21.417], [6.804, 8.223, 19.353], [0.515, 4.773, 22.887], [2.995, 6.525, 21.132], [1.923, 9.65, 17.282], [5.716, 6.527, 20.938], [8.574, 1.276, 22.948], [3.322, 4.775, 22.946], [8.243, 6.528, 21.136], [7.193, 3.038, 17.326], [5.792, 3.227, 18.808], [5.742, 9.876, 18.81], [0.514, 8.276, 22.89], [4.827, 6.051, 16.772], [5.714, 10.025, 20.939], [8.602, 8.441, 16.728], [6.974, 4.846, 19.323], [0.571, 6.521, 18.816], [0.468, 3.024, 20.932], [5.763, 1.275, 22.895], [2.997, 3.025, 21.131], [8.574, 8.277, 22.949], [4.468, 3.024, 22.522], [3.906, 0.12, 18.566], [7.132, 1.276, 21.424], [3.321, 1.276, 22.945], [4.489, 4.908, 18.976], [9.516, 1.249, 19.174], [7.133, 4.776, 21.422], [9.632, 2.639, 16.995], [5.842, 6.465, 18.726], [0.34, 9.994, 18.742], [0.466, 10.024, 20.933], [3.32, 2.393, 15.204], [0.466, 6.526, 20.933], [8.575, 4.778, 22.947], [6.38, 6.538, 15.413], [7.13, 8.277, 21.425], [1.884, 4.774, 21.417], [10.143, 8.009, 15.606], [3.052, 4.598, 17.514], [2.944, 1.196, 17.034], [9.844, 5.014, 18.213], [4.466, 10.025, 22.523], [1.794, 8.478, 19.377], [10.269, 4.659, 15.291], [1.669, 4.609, 19.274], [8.724, 4.454, 16.531], [1.883, 1.276, 21.416], [9.719, 6.526, 22.519], [9.825, 8.099, 18.503], [5.763, 4.775, 22.892], [1.558, 1.246, 19.072], [4.466, 6.524, 22.522], [5.718, 3.024, 20.938], [8.23, 1.251, 17.669], [2.434, 4.898, 15.539], [7.503, 8.065, 15.13], [3.321, 8.275, 22.944], [4.389, 8.234, 18.308], [0.514, 1.276, 22.887], [6.692, 1.279, 19.225], [2.146, 6.485, 17.618], [9.638, 10.271, 17.036], [0.321, 2.955, 18.734], [2.994, 10.026, 21.132], [8.243, 10.026, 21.136], [5.762, 8.275, 22.897], [4.202, 2.732, 17.713], [1.412, 0.966, 15.369], [1.7, 3.022, 17.234], [7.062, 10.032, 17.268], [3.035, 9.219, 18.564], [3.313, 8.008, 13.398], [5.072, 2.254, 11.734], [2.219, 9.656, 13.639], [9.619, 4.706, 12.077], [5.245, 9.566, 15.191], [7.394, 6.601, 17.233], [1.05, 9.4, 15.336], [4.818, 8.036, 14.936], [7.402, 4.929, 15.095], [3.228, 0.789, 14.119], [1.392, 3.14, 15.155], [1.146, 5.9, 14.347], [3.485, 7.587, 16.525], [4.058, 10.384, 15.787]]}, "structure_after_r2SCAN": {"cell_angstrom": [10.5, 10.5, 28.0], "elements": "O O O Si O Si Si Si Si O O O Si O O Si O O Si O Si O O Si O Si O Si O Si O O O O O Si O O Si O Si O O O O O O Si O O O O O O O Si O Si Si Si Si O Si O O O O O Si O O O O Hf O Hf Hf O O O O O O O O O Hf Hf O O O Hf O Hf O O O O Hf O Hf O O O Hf O Hf Hf O O O O Hf Hf Hf O Hf Hf O Hf O O O Hf Hf Hf O O O Hf O Hf O O O O O O O O Hf O O O O O O O Be Sc O O O Be O Sc O O Sc Sc Sc Sc O", "tags": "1010011110010111110000110000100011111101010100100001000111101011010101002212212212222111212111222221221121112122122111121111221212211121211112221111111111111111111", "positions_angstrom": [[2.993, 5.4, 9.921], [8.64, 5.703, 7.332], [0.606, 10.183, 11.397], [5.654, 4.928, 6.522], [6.681, 10.021, 8.631], [6.008, 0.96, 8.879], [0.524, 3.841, 11.82], [3.257, 6.436, 11.159], [1.702, 4.856, 9.083], [6.353, 4.644, 7.968], [8.553, 8.902, 7.213], [1.282, 1.555, 9.58], [1.719, 0.686, 8.313], [7.298, 0.941, 12.091], [7.6, 6.24, 11.655], [10.302, 9.082, 10.54], [4.624, 0.694, 9.712], [9.422, 8.151, 11.522], [2.967, 1.622, 5.744], [2.766, 3.223, 5.433], [8.082, 9.222, 8.711], [2.188, 3.916, 7.802], [7.722, 7.865, 9.558], [1.187, 1.146, 11.137], [8.873, 7.211, 5.185], [7.969, 4.474, 8.179], [9.904, 9.843, 5.172], [2.728, 4.519, 6.386], [1.511, 4.065, 13.055], [0.227, 0.651, 5.714], [0.451, 7.987, 6.554], [4.494, 1.259, 5.25], [7.348, 3.624, 11.866], [9.278, 9.918, 9.56], [8.414, 4.582, 9.706], [2.368, 8.348, 9.152], [2.516, 7.381, 14.906], [6.896, 8.797, 11.907], [8.563, 2.838, 5.791], [2.469, 9.914, 8.906], [8.208, 5.837, 5.761], [6.901, 1.989, 9.769], [2.876, 1.287, 7.338], [2.747, 1.204, 11.716], [8.455, 3.114, 7.404], [5.592, 3.574, 5.656], [4.864, 10.364, 12.278], [9.53, 8.482, 6.0], [0.432, 0.506, 7.329], [6.58, 5.996, 5.714], [1.726, 0.815, 5.051], [0.813, 8.195, 9.66], [4.114, 5.325, 6.648], [0.811, 6.047, 8.34], [7.326, 1.817, 5.375], [7.877, 7.751, 11.178], [0.255, 2.214, 11.879], [4.287, 1.02, 11.238], [6.513, 10.15, 12.683], [1.43, 6.865, 7.088], [6.713, 2.268, 11.365], [1.761, 5.754, 5.937], [8.266, 4.815, 11.303], [0.877, 4.118, 10.249], [8.563, 4.352, 5.105], [4.577, 6.487, 12.054], [5.712, 1.647, 7.489], [3.328, 7.899, 10.344], [5.797, 2.002, 5.918], [6.562, 10.121, 14.243], [2.737, 7.598, 7.719], [9.898, 2.016, 5.41], [8.61, 2.649, 20.868], [10.084, 9.648, 22.253], [2.1, 6.619, 12.321], [10.086, 2.648, 22.253], [2.246, 7.898, 21.15], [7.174, 7.843, 19.076], [0.88, 4.396, 22.621], [3.36, 6.148, 20.865], [2.265, 9.313, 17.075], [6.081, 6.15, 20.671], [8.939, 0.899, 22.682], [3.687, 4.398, 22.679], [8.608, 6.151, 20.869], [7.457, 2.63, 17.04], [6.119, 2.847, 18.55], [6.094, 9.51, 18.56], [0.879, 7.899, 22.624], [5.214, 5.739, 16.534], [6.08, 9.648, 20.672], [8.962, 8.049, 16.418], [7.341, 4.464, 19.026], [0.893, 6.142, 18.579], [0.833, 2.647, 20.665], [6.128, 0.898, 22.628], [3.362, 2.648, 20.865], [8.939, 7.9, 22.682], [4.834, 2.647, 22.255], [4.263, -0.22, 18.349], [7.497, 0.899, 21.157], [3.686, 0.899, 22.678], [4.852, 4.561, 18.727], [9.845, 0.84, 18.863], [7.498, 4.399, 21.155], [9.91, 2.324, 16.755], [6.214, 6.093, 18.463], [0.682, 9.621, 18.479], [0.83, 9.647, 20.666], [3.559, 2.233, 14.992], [0.831, 6.149, 20.666], [8.94, 4.401, 22.681], [6.703, 6.208, 15.117], [7.495, 7.9, 21.158], [2.249, 4.396, 21.15], [10.521, 7.538, 15.306], [3.369, 4.264, 17.3], [3.212, 0.906, 16.885], [10.157, 4.608, 18.081], [4.83, 9.648, 22.256], [2.143, 8.133, 19.132], [10.502, 4.483, 15.24], [2.02, 4.261, 19.038], [8.926, 4.153, 16.364], [2.248, 0.898, 21.149], [10.084, 6.149, 22.253], [10.18, 7.734, 18.21], [6.128, 4.397, 22.626], [1.894, 0.892, 18.789], [4.831, 6.147, 22.256], [6.083, 2.647, 20.671], [8.562, 0.873, 17.355], [2.674, 4.71, 15.393], [7.878, 7.697, 14.817], [3.686, 7.898, 22.677], [4.733, 7.895, 18.101], [0.879, 0.899, 22.621], [7.063, 0.901, 18.951], [2.5, 6.164, 17.451], [10.008, 9.871, 16.685], [0.597, 2.632, 18.479], [3.358, 9.648, 20.866], [8.608, 9.649, 20.869], [6.127, 7.898, 22.63], [4.496, 2.397, 17.508], [1.712, 0.702, 15.254], [1.986, 2.74, 17.026], [7.397, 9.629, 16.992], [3.386, 8.896, 18.347], [3.598, 7.836, 13.296], [5.105, 2.347, 11.662], [2.429, 9.432, 13.463], [9.682, 4.715, 12.054], [5.551, 9.353, 15.069], [7.804, 6.204, 16.928], [1.329, 9.151, 15.164], [5.163, 7.82, 14.789], [7.663, 4.562, 14.846], [3.422, 0.587, 13.997], [1.668, 2.988, 14.964], [1.277, 5.846, 14.329], [3.836, 7.244, 16.352], [4.341, 10.177, 15.594]]}, "run_times": ["melt and quench of 2 cells with the learned potential PET-MAD, 64 runs (163 atoms): 2,626 to 5,977 s each on 4 vCPUs (AMD EPYC, Intel Xeon).", "r²SCAN relaxation, 128 runs (163 atoms): 97 to 1,027 s each on 16 vCPUs (AMD EPYC, Intel Xeon).", "HSE06 single point, 4 runs (163 atoms): 608 to 987 s each on 16 vCPUs (AMD EPYC, Intel Xeon)."]}